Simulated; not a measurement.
{"formula": "CuFeO(PO4)", "space_group": "Pnma", "property": "vacancy", "of": {"defect": "Cu vacancy", "charge": 0}, "method": {"name": "r²SCAN+U (U = 2.5 eV on Fe) supercell, relaxed in a fixed cell", "program": "dft", "known_error": ""}, "notes": ["It is in an antiferromagnetic supercell of 128 atoms that repeats every 10.4 Å.", "In the compound the chemical potential of Cu is at most its element's, and wherever it is lower, the vacancy costs less by as much.", "Only the neutral defect was calculated, though in a crystal with a gap a charged one may cost less.", "The remaining notes are on the crystal's structure and ground state.", "r²SCAN+U can choose the wrong magnetic order, or give one to a crystal that really has none."], "caution": "Some of these results are doubtful; see the notes after them.", "values": {"formation_energy_with_its_atom_put_in_its_element_eV": 3.19, "element_as": "fcc Cu (space group Fm-3m)", "change_of_net_moment_muB": 1.0}, "structure": {"cell": {"a": 7.584, "b": 6.407, "c": 7.144}, "sites": [["Cu", "4a", 0, 0, 0], ["Fe", "4c", 0.1757, 0.25, 0.287], ["P", "4c", 0.3921, 0.25, 0.8691], ["O", "4c", 0.0687, 0.25, 0.5313], ["O", "4c", 0.2364, 0.25, 0.0042], ["O", "4c", 0.4152, 0.25, 0.3699], ["O", "8d", 0.1236, 0.5564, 0.2399]], "relaxed_in": "r²SCAN+U (U = 2.5 eV on Fe)", "starting_structure": "a measured one from the Crystallography Open Database"}, "ground_state": {"method": "r²SCAN+U", "program": "dft", "energy_above_hull_meV_per_atom": 0, "magnetic_order": "antiferromagnetic"}, "notes_on_the_results": {"notes": ["A magnetic order or a slight distortion makes its Cu atoms unlike, and this is the cheapest that was calculated.", "Relaxing moves the nearest atoms: 4 O by 0.03 to 0.28 Å outwards.", "The crystal's gap in r²SCAN+U is 1.46 eV, and the vacancy leaves 4.0 empty states in it, about 0.4 eV above the valence band.", "If Cu's charge in the crystal is +2, as was assumed, its vacancy leaves two holes. A U can hold them on single atoms, so relaxations were started with them on chosen atoms, and with none chosen. In the lowest, no single atom with a U takes up much of them. Every start ended in that state. No start put a lone hole on a single anion. Other placements may be lower.", "A learned potential (PET-OMat) gave DFT its first guesses, and found no other low minimum by pushing the atoms around this vacancy. Two further starting structures for DFT, on one of the sites, had a new bond between two of the vacancy's anions. Those gave no clearly lower form. Also relaxed: another Cu, 0.03 eV higher (its largest move is O's 0.28 Å); Cu from a starting structure with bonded anions, 2.12 eV higher (its largest move is O's 1.57 Å and its shortest new contact is O–O at 1.47 Å); Cu from a starting structure with bonded anions, 2.24 eV higher (its largest move is O's 1.58 Å and its shortest new contact is O–O at 1.47 Å).", "The remaining notes are on the crystal's structure and ground state.", "In its magnetic order, a distortion shifts atoms by up to 0.02 Å, which is averaged out in the structure that is given.", "The crystal has moments on Cu, which has no U, and in our tests on such compounds the gap in r²SCAN+U was typically a third of HSE06's."]}, "run_times": {"this_property": ["The learned potential PET-OMat, relaxations of a supercell with a vacancy (127 atoms, 2 defect positions): 3.2 min on 16 vCPUs (Intel Xeon).", "r²SCAN+U relaxation in a fixed cell, 13 runs (4 k-points, spin-polarised): from 71 s (127 atoms, 6 steps) to 15 min (127 atoms, 10 steps) on 16 vCPUs, summing to 69 min.", "r²SCAN+U single point, 4 runs (spin-polarised): from 39 s (64 atoms, 8 k-points) to 7.8 min (127 atoms, 18 k-points) on 16 vCPUs (Intel Xeon), summing to 15 min.", "Together these used 23 vCPU-hours.", "Its runs, timed or not, include those on the perfect crystal, but not any shared ones behind its element's energy."]}}